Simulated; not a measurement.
{"material": "amorphous Ti₀.₈Si₀.₂O₁.₇₁N₀.₁₉ on GaN", "family": "amorphous insulators on GaN and silicon carbide", "design": {"channel": "GaN", "host": "Ti", "guest": "Si", "share": 0.2, "nitrogen": 0.1}, "what": "one cell of amorphous Ti₀.₈Si₀.₂O₁.₇₁N₀.₁₉", "formula": "Ti28N6O61Si7", "method": "Quenched from the melt with the learned potential PET-MAD, which also gave the vibrations, and relaxed with its cell in r²SCAN (our DFT code). The gap with vibrations is from one snapshot, so its difference from the gap at rest is noisy. A gap is at Γ. It passes over one filled level for every 20 anions, and up to as many empty ones that are spread over fewer than ten atoms. The number of empty levels that are passed over is 0 in r²SCAN, 0 in HSE06, and in dielectric-dependent PBE0 0 at rest and 2 in the snapshot. So those four gaps may not all end on the same level. With no empty level passed over in each, and the same filled ones, the gaps would be 3.03, 4.12, 4.93 and 4.56 eV. Our DFT code is version 0.2.0, and VASP is version 6.6.1, in our patched build r10. PET-MAD gives forces in two ways, as the gradient of its energy and by a quicker direct prediction, which needn't agree with it. This cell was quenched with the gradient, and the glasses in the method's own check against measurements with the direct forces. The optical permittivity is from r²SCAN in VASP.", "check_against_measurements": {"summary": "Barriers for holes were compared with 18 photoemission values from three groups, mostly of simple oxides on GaN. A change of insulator within one group's values was 0.63 eV off, against 1.03 eV for predicting no change, but among the metal oxides alone it was hardly better than predicting no change. Barriers for electrons failed the same check (1.6 eV off, no better than no change), and oxynitrides, the interface's own dipole and the other properties are unchecked.", "properties": {"barrier for holes": {"bar": "missed, with an error in a change of 0.63 eV, where 0.5 was allowed and predicting no change gives 1.03", "least_change_taken_as_resolved": "0.65 eV"}}, "failed": {"barrier for electrons": "an error in a change of 1.63 eV, against a bar of 0.50 and 1.60 for predicting no change"}}, "known_limit": "Against 12 measured cases on GaN and SiC, ten of this method's conduction edges were within about 0.8 eV, as often high as low. MgO's was about 3 eV too low, and that of an oxide of Al and Ti 1.5 eV too high. So a change in the barrier for electrons between insulators was no better than predicting none.", "caveats": ["By our own rule, a cell is partly crystallised if its cations' strongest Bragg peak is over half a perfect crystal's. Glassy ones have 0.15 to 0.4 of it, and some lie between.", "The hybrid's gaps of these glasses can miss those of real films by about 2 eV either way. Silica's is 9.9 eV against a measured 8.9 (Afanas'ev and Stesmans, 2000), and MgO's barriers on GaN are 2.3 eV for holes and 0.1 for electrons, against a measured 1.2 and 2.8 (Supardan and colleagues, 2019)."], "quench_ps": 14.1, "partly_crystallised": false, "density_g_cm3": 2.91, "optical_permittivity_zz": 3.923, "gap_ev": {"r2scan": 3.028, "hse06": 4.122, "dielectric_dependent_pbe0": 4.929, "dielectric_dependent_pbe0_with_vibrations": 4.784}, "cations": {"Si": {"anions_around": 4.0, "median_bond_angstrom": 1.641}, "Ti": {"anions_around": 5.0, "median_bond_angstrom": 1.868}}, "largest_force_left_ev_angstrom": 0.051, "structure_from_learned_potential": {"lattice_angstrom": [[11.505, 0.0, 0.0], [0.0, 11.505, 0.0], [0.0, 0.0, 11.505]], "sites_fractional": [["Si", 0.9602, 0.3515, 0.2972], ["O", 0.1586, 0.4423, 0.6952], ["Ti", 0.8852, 0.426, 0.5639], ["O", 0.3919, 0.7081, 0.1075], ["Ti", 0.1239, 0.2828, 0.1372], ["O", 0.0165, 0.6929, 0.336], ["O", 0.3969, 0.4359, 0.3474], ["Ti", 0.9237, 0.1481, 0.9469], ["O", 0.6086, 0.7343, 0.0047], ["O", 0.727, 0.1167, 0.6297], ["O", 0.5012, 0.1428, 0.6123], ["Ti", 0.7156, 0.5645, 0.7639], ["O", 0.6569, 0.3303, 0.016], ["O", 0.3133, 0.9635, 0.0824], ["O", 0.4476, 0.9084, 0.8902], ["Ti", 0.6852, 0.3256, 0.3643], ["Ti", 0.037, 0.1205, 0.4365], ["Ti", 0.3959, 0.2942, 0.2863], ["Si", 0.2452, 0.3346, 0.7269], ["Si", 0.9817, 0.9367, 0.7609], ["O", 0.9137, 0.2961, 0.9253], ["O", 0.3501, 0.8854, 0.6753], ["O", 0.4191, 0.5258, 0.5996], ["O", 0.2608, 0.2632, 0.2172], ["Ti", 0.5967, 0.8164, 0.8652], ["O", 0.029, 0.4045, 0.1829], ["O", 0.0188, 0.6068, 0.5905], ["O", 0.3892, 0.2004, 0.41], ["O", 0.7729, 0.3288, 0.5134], ["Si", 0.5599, 0.382, 0.1028], ["O", 0.0073, 0.8695, 0.884], ["Ti", 0.5711, 0.7713, 0.4212], ["Ti", 0.0724, 0.8016, 0.2314], ["Si", 0.0896, 0.7653, 0.9342], ["O", 0.2258, 0.818, 0.2506], ["O", 0.64, 0.4853, 0.3725], ["O", 0.5972, 0.752, 0.2647], ["Ti", 0.6949, 0.0559, 0.0042], ["Ti", 0.5059, 0.4843, 0.4528], ["O", 0.664, 0.7192, 0.536], ["Ti", 0.2707, 0.8082, 0.0993], ["O", 0.672, 0.1683, 0.4115], ["N", 0.1006, 0.7543, 0.0795], ["Ti", 0.6466, 0.2445, 0.6116], ["O", 0.7935, 0.5341, 0.6319], ["O", 0.8844, 0.0645, 0.3532], ["N", 0.9732, 0.44, 0.4173], ["O", 0.1584, 0.2299, 0.7652], ["Ti", 0.9474, 0.0857, 0.2062], ["Ti", 0.3133, 0.6529, 0.5288], ["O", 0.3133, 0.0591, 0.5666], ["O", 0.038, 0.1563, 0.0681], ["N", 0.3424, 0.3941, 0.8266], ["O", 0.2387, 0.7905, 0.5035], ["O", 0.3217, 0.2924, 0.6151], ["Ti", 0.0271, 0.1996, 0.6724], ["O", 0.429, 0.3572, 0.0533], ["O", 0.9438, 0.331, 0.6761], ["O", 0.1245, 0.9901, 0.4391], ["Ti", 0.0568, 0.5808, 0.437], ["Ti", 0.4114, 0.0336, 0.9857], ["O", 0.4618, 0.693, 0.8235], ["N", 0.5941, 0.9039, 0.7034], ["O", 0.9733, 0.0775, 0.8019], ["O", 0.6794, 0.3151, 0.7486], ["O", 0.819, 0.3299, 0.2777], ["O", 0.6973, 0.9242, 0.9287], ["O", 0.2147, 0.5614, 0.4539], ["Ti", 0.7536, 0.332, 0.8893], ["O", 0.7351, 0.9218, 0.4917], ["Ti", 0.1199, 0.5912, 0.7164], ["Si", 0.3776, 0.1838, 0.5488], ["O", 0.7875, 0.4872, 0.8781], ["Ti", 0.4788, 0.9689, 0.6126], ["N", 0.0303, 0.2155, 0.2921], ["Ti", 0.3392, 0.7861, 0.7967], ["O", 0.4521, 0.6613, 0.4368], ["O", 0.5508, 0.3434, 0.5095], ["O", 0.7069, 0.7241, 0.7781], ["Ti", 0.5453, 0.6763, 0.1327], ["O", 0.833, 0.0769, 0.0877], ["O", 0.5467, 0.0725, 0.0572], ["Ti", 0.4172, 0.5355, 0.7575], ["O", 0.2291, 0.8038, 0.9138], ["O", 0.8683, 0.887, 0.698], ["O", 0.0982, 0.9298, 0.6791], ["N", 0.2704, 0.6573, 0.7059], ["O", 0.7588, 0.1519, 0.897], ["O", 0.2056, 0.33, 0.0085], ["O", 0.559, 0.3068, 0.2277], ["Si", 0.3354, 0.314, 0.9538], ["O", 0.9331, 0.1037, 0.5618], ["O", 0.3593, 0.1748, 0.9308], ["Ti", 0.7245, 0.8375, 0.6349], ["O", 0.4953, 0.9033, 0.4719], ["O", 0.0659, 0.6504, 0.8546], ["O", 0.1108, 0.2162, 0.539], ["Ti", 0.7803, 0.0693, 0.4832], ["O", 0.5682, 0.5094, 0.7762], ["O", 0.0154, 0.9498, 0.2076], ["Ti", 0.2066, 0.9327, 0.5614], ["O", 0.5729, 0.5187, 0.1269]]}, "structure_after_r2scan": {"lattice_angstrom": [[11.69, -0.207, -0.158], [-0.207, 11.188, -0.27], [-0.158, -0.27, 11.344]], "sites_fractional": [["Si", 0.9587, 0.3465, 0.2966], ["O", 0.1671, 0.4369, 0.685], ["Ti", 0.897, 0.4375, 0.5719], ["O", 0.3937, 0.7045, 0.1131], ["Ti", 0.1245, 0.281, 0.1358], ["O", 0.0213, 0.6928, 0.332], ["O", 0.4119, 0.4403, 0.3448], ["Ti", 0.9168, 0.1531, 0.9418], ["O", 0.6069, 0.7394, 0.0121], ["O", 0.7258, 0.1151, 0.628], ["O", 0.5017, 0.1475, 0.6109], ["Ti", 0.7153, 0.5577, 0.7728], ["O", 0.6505, 0.3102, 0.0111], ["O", 0.3179, 0.9686, 0.0959], ["O", 0.4493, 0.9118, 0.8955], ["Ti", 0.6912, 0.3321, 0.3617], ["Ti", 0.024, 0.1021, 0.4317], ["Ti", 0.3998, 0.2943, 0.278], ["Si", 0.2486, 0.3295, 0.7223], ["Si", 0.9836, 0.9299, 0.7589], ["O", 0.9144, 0.3066, 0.9271], ["O", 0.3457, 0.8977, 0.6817], ["O", 0.4215, 0.5326, 0.5963], ["O", 0.2567, 0.2607, 0.2214], ["Ti", 0.5926, 0.8201, 0.874], ["O", 0.0304, 0.4008, 0.1867], ["O", 0.0229, 0.603, 0.5895], ["O", 0.4036, 0.2016, 0.4018], ["O", 0.7795, 0.3394, 0.5121], ["Si", 0.5622, 0.3732, 0.1014], ["O", 0.0133, 0.865, 0.8821], ["Ti", 0.5795, 0.7836, 0.4266], ["Ti", 0.0795, 0.8082, 0.238], ["Si", 0.0958, 0.7646, 0.9359], ["O", 0.2319, 0.8265, 0.2605], ["O", 0.6521, 0.4911, 0.3707], ["O", 0.6025, 0.7552, 0.2704], ["Ti", 0.6819, 0.089, 0.0021], ["Ti", 0.5211, 0.4996, 0.4548], ["O", 0.6505, 0.6991, 0.543], ["Ti", 0.2764, 0.8089, 0.1096], ["O", 0.6702, 0.1688, 0.4207], ["N", 0.109, 0.7553, 0.0835], ["Ti", 0.6541, 0.2476, 0.6004], ["O", 0.809, 0.5456, 0.6498], ["O", 0.8681, 0.0524, 0.3446], ["N", 0.9744, 0.4399, 0.4196], ["O", 0.161, 0.2233, 0.7602], ["Ti", 0.9378, 0.0823, 0.1993], ["Ti", 0.3182, 0.6483, 0.5199], ["O", 0.3098, 0.057, 0.5474], ["O", 0.0325, 0.1509, 0.0628], ["N", 0.3422, 0.3934, 0.8305], ["O", 0.2343, 0.7836, 0.5024], ["O", 0.3235, 0.2907, 0.6088], ["Ti", 0.0254, 0.1953, 0.6699], ["O", 0.4264, 0.348, 0.0633], ["O", 0.9519, 0.3332, 0.6766], ["O", 0.1058, 0.9667, 0.4313], ["Ti", 0.064, 0.5823, 0.4335], ["Ti", 0.4065, 0.0381, 0.9924], ["O", 0.4588, 0.6947, 0.8275], ["N", 0.5935, 0.9013, 0.7068], ["O", 0.9712, 0.0754, 0.7998], ["O", 0.6999, 0.3361, 0.7403], ["O", 0.8188, 0.3259, 0.2719], ["O", 0.685, 0.942, 0.9433], ["O", 0.2168, 0.5497, 0.4424], ["Ti", 0.7575, 0.3375, 0.8907], ["O", 0.7149, 0.9033, 0.4877], ["Ti", 0.127, 0.5874, 0.7146], ["Si", 0.3816, 0.1823, 0.5394], ["O", 0.7792, 0.5003, 0.9026], ["Ti", 0.4787, 0.9703, 0.6202], ["N", 0.0223, 0.2077, 0.2942], ["Ti", 0.3383, 0.7916, 0.7986], ["O", 0.4516, 0.6679, 0.4317], ["O", 0.5598, 0.3572, 0.5135], ["O", 0.7001, 0.7234, 0.7876], ["Ti", 0.5451, 0.675, 0.1352], ["O", 0.8219, 0.1006, 0.0829], ["O", 0.538, 0.0937, 0.0637], ["Ti", 0.4193, 0.5366, 0.7576], ["O", 0.2328, 0.8073, 0.918], ["O", 0.8679, 0.8753, 0.695], ["O", 0.0955, 0.9281, 0.6758], ["N", 0.2706, 0.6617, 0.6998], ["O", 0.7578, 0.1555, 0.8799], ["O", 0.2048, 0.332, 0.0107], ["O", 0.5661, 0.3041, 0.2278], ["Si", 0.3304, 0.3128, 0.9551], ["O", 0.9241, 0.0924, 0.5581], ["O", 0.3476, 0.1697, 0.9257], ["Ti", 0.7175, 0.8219, 0.6446], ["O", 0.4876, 0.9069, 0.4742], ["O", 0.0729, 0.6408, 0.8565], ["O", 0.1051, 0.2032, 0.5353], ["Ti", 0.7713, 0.0576, 0.4786], ["O", 0.5647, 0.5058, 0.778], ["O", 0.0066, 0.946, 0.1985], ["Ti", 0.2011, 0.9301, 0.5558], ["O", 0.5809, 0.5153, 0.1202]]}, "run_times": ["r²SCAN and HSE06 on the channel's crystal in our DFT code (4 atoms): 11 s on 16 vCPUs (Intel Xeon).", "melt and quench of the insulator on the channel with PET-MAD, 10 runs (290 atoms): 901 to 2,071 s each on 16 vCPUs (AMD EPYC, Intel Xeon).", "r²SCAN relaxation of the stack in our DFT code, 10 runs (380 atoms): 364 to 764 s each on 16 vCPUs (AMD EPYC).", "melt, quench and vibrations of the glass with PET-MAD, on its energy's gradient, 6 runs (102 atoms): 2,100 to 6,416 s each on 4 vCPUs (AMD EPYC, Intel Xeon).", "r²SCAN relaxation of the glass in our DFT code, 6 runs (102 atoms): 145 to 628 s each on 16 vCPUs (AMD EPYC, Intel Xeon).", "levels of the glass in our DFT code, once with HSE06 and twice with dielectric-dependent PBE0, 6 runs (102 atoms): 297 to 388 s each on 16 vCPUs (AMD EPYC)."]}